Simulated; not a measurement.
{"formula": "In2HfTeO8", "space_group": "Cmmm", "property": "relaxed structure and formation energy", "method": {"name": "r²SCAN", "program": "dft", "known_error": "On oxides and halides in our tests, it missed measured formation enthalpies by 0.07 eV per atom and volumes by 1% on average. Its competing phases and elements may have used any of our builds. Put on one zero, their energies agreed within 0.13 meV per atom in nine of ten, but about one magnetic run in fifty ended in another state."}, "notes": ["A learned potential took the relaxation's first steps, and DFT finished it. No distortion of lower symmetry was looked for, except any that an order of spins or orbitals brings, so the crystal may be unstable against one.", "The values with spin–orbit coupling rest on a further run, with no atom moved. All the others leave it out.", "The hull is built from a list of measured and predicted phases of these elements, in the same method. Most of those were relaxed by a learned potential and then loosely by DFT, which in a few left the potential's cell as it was.", "In our tests the cohesive energies of 22 transition metals missed by 0.4 eV per atom on average, and a compound carries its elements' errors in proportion.", "A label such as O1 counts that element's sites, in the structure's order.", "Our list of phases has no other structure of this formula, so none was compared.", "The gap of an oxide of Zn, Cd, In or tetravalent Sn in r²SCAN is often half the real one."], "structure": {"cell": {"a": 6.725, "b": 6.937, "c": 6.439}, "sites": [["In", "4k", 0, 0, 0.2502], ["Hf", "2b", 0.5, 0, 0], ["Te", "2c", 0.5, 0, 0.5], ["O", "4g", 0.2008, 0, 0], ["O", "4h", 0.2139, 0, 0.5], ["O", "8n", 0, 0.3179, 0.2703]], "relaxed_in": "r²SCAN", "before_relaxation": {"source": "a calculated one from the Alexandria database", "space_group": "Cmmm", "cell": {"a": 6.799, "b": 7.048, "c": 6.493}, "sites": [["In", "4k", 0, 0, 0.2493], ["Hf", "2b", 0.5, 0, 0], ["Te", "2c", 0.5, 0, 0.5], ["O", "4g", 0.2022, 0, 0], ["O", "4h", 0.2126, 0, 0.5], ["O", "8n", 0, 0.3192, 0.2681]]}}, "values": {"formation_energy_eV_per_atom": -2.058, "energy_above_hull_meV_per_atom": 78, "cohesive_energy_eV_per_atom": 5.07, "band_gap_eV": 1.96, "gap_is_direct": true, "least_direct_gap_eV": 1.96, "density_g_per_cm3": 7.34, "volume_Å3_per_atom": 12.52, "magnetic_order": "none", "formation_energy_with_spin_orbit_eV_per_atom": -2.05, "band_gap_with_spin_orbit_eV": 1.97, "least_direct_gap_with_spin_orbit_eV": 1.97, "dimensions_of_bonding": 3, "is_polar": false, "nearest_neighbours_Å": {"Te–O": 1.92, "Hf–O": 2.01, "In–O": 2.1}, "neighbours": {"In": "6 O (2 at 2.10, 2 at 2.16 and 2 at 2.21 Å) [InO₆ octahedron, angles 80 to 98°]", "Hf": "6 O (2 at 2.01 and 4 at 2.15 Å) [HfO₆ octahedron, angles 72 to 108°]", "Te": "6 O (2 at 1.92 and 4 at 1.95 Å) [TeO₆ octahedron, angles 81 to 99°]", "O1": "1 Hf at 2.01 Å and 2 In at 2.10 Å", "O2": "1 Te at 1.92 Å and 2 In at 2.16 Å", "O3": "1 Te at 1.95 Å, 1 Hf at 2.15 Å and 1 In at 2.21 Å"}, "shortest_distances_of_other_pairs_Å": {"In–In": 3.22, "In–Hf": 3.73}, "lowest_mixture_of_other_formulas": [{"formula": "In2TeO6", "space_group": "P321", "share_of_atoms": 0.75, "formation_energy_eV_per_atom": -1.581, "structure_is_from": "the Materials Project"}, {"formula": "HfO2", "space_group": "P2_1/c", "share_of_atoms": 0.25, "formation_energy_eV_per_atom": -3.802, "structure_is_from": "the Materials Project"}], "energy_above_that_mixture_meV_per_atom": 78}, "notes_on_the_results": {"notes": ["Through its 6 O, In shares edges with 2 In, and corners with 4 Hf and 4 Te. Through its 6 O, Hf shares edges with 2 Te, and corners with 8 In. Through its 6 O, Te shares edges with 2 Hf, and corners with 8 In.", "The formation energy is relative to tetragonal In, hcp Hf, trigonal Te and O₂ molecules.", "No moments survive from a start with parallel spins.", "The band gap is direct, at Γ."]}, "run_times": {"relaxation_and_ground_state": ["The learned potential PET-MAD, first guess at the structure, which DFT may not use (12 atoms): 14 s on 4 vCPUs (Intel Xeon).", "r²SCAN single point, 3 runs (12 atoms): from 6 s (36 k-points) to 14 s (256 k-points) on 4 vCPUs (AMD EPYC), summing to 31 s.", "r²SCAN relaxation (12 atoms, 72 k-points, 5 steps): 11 s on 4 vCPUs (AMD EPYC).", "r²SCAN single point with band energies, 2 runs (12 atoms, 72 k-points): 9 s (bands at 23 k-points) and 15 s (bands at 91 k-points) on 4 vCPUs (AMD EPYC).", "r²SCAN+SOC single point with band energies (12 atoms, 36 k-points, bands at 11 k-points): 17 s on 4 vCPUs (AMD EPYC).", "Together these used 6.5 vCPU-minutes."]}}